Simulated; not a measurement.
{"title": "SiH₂(g) + Cl* → SiH₂Cl*, at a surface Ge atom on Cl-covered Ge(001)-2×1", "sort": "insertion in a surface bond", "process": "epitaxy on Ge from the vapour, or its doping, pretreatment or contamination", "equation": "SiH₂(g) + Cl* → SiH₂Cl*", "surface": "Cl-covered Ge(001)-2×1: rows of dimers, eight to a cell. Each dangling bond bears Cl. The site is a surface Ge atom. In the equation, * marks a group on the surface.", "molecules": ["silylene"], "series": [{"series": "insertion in a surface bond, as the reaction changes (crystal: Ge; face: (001)-2×1; cover of the other sites: Cl; at a surface Ge atom)", "what_changes": "the reaction", "here": "SiH₂(g) + Cl* → SiH₂Cl*"}, {"series": "insertion in a surface bond, as the crystal changes (reaction: SiH₂(g) + Cl* → SiH₂Cl*; face: (001)-2×1; cover of the other sites: Cl)", "what_changes": "the crystal", "here": "Ge, at a surface Ge atom"}, {"series": "insertion in a surface bond, as the face changes (reaction: SiH₂(g) + Cl* → SiH₂Cl*; crystal: Ge; cover of the other sites: Cl; at a surface Ge atom)", "what_changes": "the face", "here": "(001)-2×1"}, {"series": "insertion in a surface bond, as the site's atoms change (reaction: SiH₂(g) + Cl* → SiH₂Cl*; crystal: Ge; face: (001)-2×1; cover of the other sites: Cl)", "what_changes": "the site's atoms", "here": "at a surface Ge atom"}], "method": {"slab": "The slab has 7 atomic layers, and was built at the bulk's r²SCAN+rVV10 lattice constants. Its lowest two layers are held, as is the underside's ending of H. The top's reconstruction and cover were chosen, and weren't tested against others. For this record DFT relaxed all but the 64 held atoms of the slab's 160 (Ge₁₁₂H₃₂Cl₁₆), in a periodic cell of 16.00 by 16.00 Å at 90° (2.56 nm²) that is 27.5 Å high.", "dft": "Plane-wave PAW DFT in our DFT code, with a cutoff of 510 eV (around which the plane waves fade out), the single k-point (0.25, 0.25), Gaussian smearing of 0.02 eV and a dipole correction. Each gas is one molecule in a box, at the same cutoff. Structures were converged on r²SCAN+rVV10's own forces, to 0.03 eV/Å unless a doubt says otherwise, by our optimiser, in which a learned potential only chooses the next point. Each energy is then a single point with a search for lower electronic states, magnetic ones included. The values in HSE06-D3(BJ), rev-vdW-DF2, RPBE and ωB97M-V are such single points on r²SCAN+rVV10's structures, and not those methods' own minima or saddles. RPBE has no dispersion term, so can put a state that dispersion binds, as it does a large adsorbed molecule, far too high.", "search": "Paths were searched with the potential PET-MAD (PET-MAD-S 1.6, learned from r²SCAN without spin), with D3(BJ) added. From 1 choice of reacting atoms it relaxed 132 poses with the bonds half made, tried to climb from 21 of them to saddles, and drove the bonds from 26 other starts, and found 9 paths, repeats included. 3 of the lowest paths were then tried in DFT. The record gives one that runs downhill from the gas if there is one, and otherwise the lowest, preferring those without side reactions. Each saddle has a negative curvature in DFT, and was followed down on both sides. A lower path, or another reaction altogether, may exist. Any barrier between the gas and the path's start wasn't searched for in DFT.", "clusters": "A value “on a cluster” is the slab's in HSE06-D3(BJ), plus the named method's less HSE06-D3(BJ)'s on H16Cl2Ge9Si, which is cut from each structure around the reacting atoms, with H on its 14 cut bonds. A gas is its own cluster. Those runs are our DFT code's, all-electron and scalar-relativistic, with the functionals in x2c-TZVPPall with added diffuse functions, and with no counterpoise correction. Whatever the cluster leaves out, such as most of a molecule's binding by dispersion, stays the hybrid's. As a test of the cut, the change from r²SCAN+rVV10 to HSE06-D3(BJ) in the barrier differs by 0.02 eV between cluster and slab, or 2% of that value.", "zero_point_terms": "They are harmonic, from the vibrations of 8 atoms at and around the reacting bonds, with all the others held. Each is for r²SCAN+rVV10's own states, and needn't suit a method whose value is between others. ", "warnings": "The optimiser's points go through the program's interface for dynamics, which can warn of a trajectory's energy whenever the search jumps to an unrelated structure. A real change of electronic state at a given structure shows against its single point, and is then listed as a doubt."}, "known_errors": ["This sort of step hasn't been checked against measurements. Where 17 of our saddles' energies from the gas were set against experiments, mostly for small molecules on silicon and metals, r²SCAN+rVV10 was off by 0.38 eV on average (70% of their mean size), and too low in 16. On the same structures the error was 0.30 eV (55%) in rev-vdW-DF2, 0.28 eV (51%) in RPBE.", "In 94 random steps of this kind, a second search with two to four times the tries found a path more than 0.1 eV lower, or one with no barrier, in 6, where barriers averaged 1.0 eV. Six slower ones hadn't ended, and neither search can find a mechanism that wasn't among its routes.", "On our structures, mostly of non-metals, VASP's single points repeated 133 of r²SCAN+rVV10's barriers to 0.008 eV on average (1% of their mean size), and 159 reaction energies to 0.012 eV (1%). A finer k-mesh moved such values by under 0.01 eV on average (under 1%), and by 0.17 eV at most.", "Energies are electronic ones, extrapolated to no smearing, with no zero-point, thermal or entropy terms and no spin–orbit coupling. They hold for this slab and coverage, and the slab's size wasn't varied for this case."], "doubts": ["Some of these results are doubtful; see the notes after them."], "reacting_bonds": {"site_and_mechanism": "the Si atom enters the Ge–Cl bond", "bonds_to_form": ["Si161–Ge11", "Si161–Cl159"], "bonds_to_break": ["Ge11–Cl159"]}, "outcome": "One saddle was found on the path.", "values": [{"quantity": "barrier, with further reactions", "definition": "The energy of the saddle less that of the path's start. It isn't that of the equation as written, since other bonds have changed too (in the path's start, Ge11–Ge23 parted).", "eV": {"r²SCAN+rVV10": 1.2, "HSE06-D3(BJ)": 1.25, "rev-vdW-DF2": 0.97, "RPBE": 0.81, "ωB97M-V on a cluster": 1.32}, "agreement": "The slab's 3 methods with dispersion span 0.28 eV, or 23% of r²SCAN+rVV10's value.", "zero_point_term_to_add_eV": {"r²SCAN+rVV10": -0.02}}, {"quantity": "saddle's energy from the gas", "definition": "The energy of the saddle less that of the reactants apart. It's negative where the saddle lies below the gas's level.", "eV": {"r²SCAN+rVV10": -1.0, "HSE06-D3(BJ)": -0.99, "rev-vdW-DF2": -0.9, "RPBE": -0.23, "ωB97M-V on a cluster": -0.65}, "agreement": "The slab's 3 methods with dispersion agree on the sign, and span 0.10 eV, or 10% of r²SCAN+rVV10's value. RPBE, without dispersion, has the same sign as r²SCAN+rVV10.", "zero_point_term_to_add_eV": {"r²SCAN+rVV10": 0.14}}, {"quantity": "reverse barrier", "definition": "The energy of the saddle less that of the path's end.", "eV": {"r²SCAN+rVV10": 2.38, "HSE06-D3(BJ)": 2.41, "rev-vdW-DF2": 2.19, "RPBE": 2.47, "ωB97M-V on a cluster": 2.51}, "agreement": "The slab's 3 methods with dispersion span 0.22 eV, or 9% of r²SCAN+rVV10's value.", "zero_point_term_to_add_eV": {"r²SCAN+rVV10": -0.04}}, {"quantity": "adsorption energy", "definition": "The energy of the adsorbed complex less that of the reactants apart. It's negative where the gas binds, before it reacts. Only places near the reacting sites were searched.", "eV": {"r²SCAN+rVV10": -1.27, "HSE06-D3(BJ)": -1.31, "rev-vdW-DF2": -1.25, "RPBE": -0.49, "ωB97M-V on a cluster": -0.93}, "agreement": "The slab's 3 methods with dispersion agree on the sign, and span 0.06 eV, or 5% of r²SCAN+rVV10's value. RPBE, without dispersion, has the same sign as r²SCAN+rVV10.", "zero_point_term_to_add_eV": {"r²SCAN+rVV10": 0.17}}, {"quantity": "reaction energy", "definition": "The energy of the path's end less that of the reactants apart. It's negative where the step releases energy. The product is the minimum in which this path ends, and may not be the lowest.", "eV": {"r²SCAN+rVV10": -3.38, "HSE06-D3(BJ)": -3.4, "rev-vdW-DF2": -3.09, "RPBE": -2.7, "ωB97M-V on a cluster": -3.15}, "agreement": "The slab's 3 methods with dispersion agree on the sign, and span 0.31 eV, or 9% of r²SCAN+rVV10's value. RPBE, without dispersion, has the same sign as r²SCAN+rVV10.", "zero_point_term_to_add_eV": {"r²SCAN+rVV10": 0.18}}], "rate_constants": {"about": "log₁₀ of rates in s⁻¹ over one saddle at one site, by harmonic transition-state theory. Each takes its method's energies, and r²SCAN+rVV10's quantum vibrations of the atoms that the zero-point terms cover, with those under 50 cm⁻¹ raised to that. The spread is that of the methods with dispersion. It isn't the whole error, since tunnelling, other paths, anharmonic motion and the other atoms' entropy are left out. None is given where a barrier is too low for the theory, or from a molecule that the method binds by under 3kT. They haven't been checked against measurements, and aren't rates of growth or etching.", "tables": [{"of": "Backwards from the path's end over the saddle.", "rates": [{"celsius": 300, "log10_per_second": {"r²SCAN+rVV10": -7.7, "HSE06-D3(BJ)": -7.9, "rev-vdW-DF2": -6.0, "RPBE": -8.5, "ωB97M-V on a cluster": -8.8}, "spread_in_decades": 2.8}, {"celsius": 400, "log10_per_second": {"r²SCAN+rVV10": -4.6, "HSE06-D3(BJ)": -4.8, "rev-vdW-DF2": -3.1, "RPBE": -5.3, "ωB97M-V on a cluster": -5.5}, "spread_in_decades": 2.4}, {"celsius": 500, "log10_per_second": {"r²SCAN+rVV10": -2.3, "HSE06-D3(BJ)": -2.5, "rev-vdW-DF2": -1.0, "RPBE": -2.9, "ωB97M-V on a cluster": -3.1}, "spread_in_decades": 2.1}]}]}, "notes": ["In the potential, 7 of the 9 paths that were found reached the product with no saddle."], "states": {"about": "All of these are r²SCAN+rVV10's, unless a key names another method. An atom's number is its place in the cell, and a bonded neighbour is any atom within about 1.3 times the sum of the covalent radii, which at a saddle can be a mere contact. Energies count from the surface before the step, with any arriving gas far away. An imaginary wavenumber is from DFT's curvature along a direction that the optimiser's model gave, so its size is a lower limit. Stiff vibrations are the harmonic ones above 1300 cm⁻¹, of the atoms around the reacting bonds alone. Bader's charges are left out where their basins were doubtful, and on a slab with covalent bonds between like atoms, where their signs can mislead. Löwdin's are on another scale, and are too positive by the electrons that their orbitals miss, as their mean shows. A slab's gap and edges are those of the whole thin slab at its k-points, surface states and underside included, so they aren't the material's own. Those points omit Γ, so they can overstate even the slab's gap, and serve only to compare states. Where a molecule has no bound empty level, its LUMO is a state of its box. The dipole is the whole cell's, and is positive where its positive end is on top.", "in_order": [{"state": "the surface before the step", "is": "a minimum", "lengths_Å": {"Ge11–Cl159": 2.15}, "bonded_neighbours_Å": {"Ge11": "Cl159 2.15, Ge23 2.45, Ge27 2.45, Ge12 2.52", "Cl159": "Ge11 2.15"}, "loewdin_charges_e": {"Ge11": 0.32, "Cl159": -0.19, "mean of all atoms": 0.03}, "gap_eV": {"r²SCAN+rVV10": 1.75, "HSE06-D3(BJ)": 2.15}, "band_edges_from_the_vacuum_eV": {"r²SCAN+rVV10": {"highest_filled": -6.6, "lowest_empty": -4.85}, "HSE06-D3(BJ)": {"highest_filled": -6.86, "lowest_empty": -4.71}}, "dipole_e_Å": -2.05}, {"state": "the arriving gas", "is": "a molecule of SiH₂", "stiff_vibrations_per_cm": [2040, 2044], "bonded_neighbours_Å": {"Si161": "H163 1.52, H162 1.52"}, "loewdin_charges_e": {"Si161": 0.29, "mean of all atoms": 0.05}, "homo_lumo_gap_eV": {"r²SCAN+rVV10": 2.58, "HSE06-D3(BJ)": 3.01}}, {"state": "the adsorbed complex", "is": "a minimum off the path, the lowest that was found with the gas whole, which may lie at another site", "energy_eV": -1.27, "lengths_Å": {"Si161–Ge23": 2.51, "Si161–Cl151": 2.44}, "stiff_vibrations_per_cm": [2184, 2238], "bonded_neighbours_Å": {"Ge23": "Ge11 2.44, Ge7 2.44, Ge38 2.50, Ge39 2.94, Si161 2.51", "Cl151": "Ge7 2.31, Si161 2.44", "Si161": "H162 1.48, H163 1.48, Cl151 2.44, Cl159 2.46, Ge23 2.51"}, "loewdin_charges_e": {"Ge23": 0.03, "Cl151": -0.13, "Si161": 0.48, "mean of all atoms": 0.03}, "gap_eV": {"r²SCAN+rVV10": 1.35, "HSE06-D3(BJ)": 1.69}, "dipole_e_Å": -1.7, "other_bonds_since_the_reactants": "Ge23–Si161 and Cl151–Si161 formed"}, {"state": "the path's start", "is": "a minimum", "energy_eV": -2.21, "lengths_Å": {"Si161–Ge11": 2.32, "Si161–Cl159": 3.81, "Ge11–Cl159": 2.17}, "stiff_vibrations_per_cm": [2203, 2258], "bonded_neighbours_Å": {"Ge11": "Cl159 2.17, Si161 2.32, Ge12 2.48, Ge27 2.52", "Cl159": "Ge11 2.17", "Si161": "H163 1.48, H162 1.48, Ge11 2.32, Ge23 2.38"}, "loewdin_charges_e": {"Ge11": 0.28, "Cl159": -0.2, "Si161": 0.37, "mean of all atoms": 0.03}, "gap_eV": {"r²SCAN+rVV10": 1.68, "HSE06-D3(BJ)": 2.08}, "dipole_e_Å": -1.97, "other_bonds_since_the_reactants": "Ge23–Si161 formed, and Ge11–Ge23 parted"}, {"state": "the saddle", "is": "a saddle", "energy_eV": -1.0, "lengths_Å": {"Si161–Ge11": 2.23, "Si161–Cl159": 2.48, "Ge11–Cl159": 2.49}, "angles_deg": {"Cl159–Ge11–Si161": 63, "Ge11–Cl159–Si161": 53}, "imaginary_wavenumber_per_cm": 229, "stiff_vibrations_per_cm": [2254, 2303], "bonded_neighbours_Å": {"Ge11": "Si161 2.23, Ge27 2.44, Ge12 2.49, Cl159 2.49", "Cl159": "Si161 2.48, Ge11 2.49", "Si161": "H163 1.47, H162 1.47, Ge11 2.23, Ge23 2.73, Cl159 2.48"}, "loewdin_charges_e": {"Ge11": 0.21, "Cl159": -0.25, "Si161": 0.58, "mean of all atoms": 0.03}, "gap_eV": {"r²SCAN+rVV10": 1.17, "HSE06-D3(BJ)": 1.55}, "dipole_e_Å": -1.94, "other_bonds_since_the_reactants": "Ge23–Si161 formed, and Ge11–Ge23 parted"}, {"state": "the path's end", "is": "a minimum", "energy_eV": -3.38, "lengths_Å": {"Si161–Ge11": 2.4, "Si161–Cl159": 2.04, "Ge11–Cl159": 3.66}, "stiff_vibrations_per_cm": [2242, 2265], "bonded_neighbours_Å": {"Ge11": "Si161 2.40, Ge23 2.46, Ge27 2.47, Ge12 2.52", "Cl159": "Si161 2.04", "Si161": "H162 1.48, H163 1.48, Cl159 2.04, Ge11 2.40"}, "loewdin_charges_e": {"Ge11": -0.04, "Cl159": -0.2, "Si161": 0.69, "mean of all atoms": 0.03}, "gap_eV": {"r²SCAN+rVV10": 1.74, "HSE06-D3(BJ)": 2.15}, "dipole_e_Å": -1.9}]}, "structures": {"about": "Positions in Å of the reacting groups and the atoms that hold them, with the vacuum along +z. The slab is periodic in its plane, so two bonded atoms may be printed a cell apart. The minima and saddles are r²SCAN+rVV10's.", "the path's start": "Ge11 9.14 8.54 16.00; Ge12 11.48 8.04 15.37; Ge23 7.93 5.87 14.10; Ge27 8.23 10.02 14.18; Cl159 9.48 9.66 17.82; Si161 7.28 7.15 15.99; H162 6.17 8.06 15.60; H163 6.90 6.27 17.12", "the saddle": "Ge11 9.10 8.60 15.76; Ge12 11.51 8.12 15.36; Ge23 7.96 6.05 14.27; Ge27 8.15 10.10 14.09; Cl159 8.78 8.89 18.21; Si161 8.01 6.98 16.83; H162 6.56 6.96 17.11; H163 8.86 5.96 17.47", "the path's end": "Ge11 8.72 7.98 15.47; Ge12 11.23 8.00 15.31; Ge23 8.11 6.04 14.08; Ge27 8.09 9.96 14.14; Cl159 8.72 9.22 18.92; Si161 8.31 7.57 17.80; H162 6.90 7.15 18.00; H163 9.27 6.50 18.15"}, "notes_on_the_results": {"doubts": ["By the path's start, Ge11–Ge23 parted too. The equation doesn't show that, and the energies include it.", "Another proposed path, which might be lower, came to nothing in DFT. The path has a hump, at which no saddle was found.", "One of the potential's lowest adsorbed complexes reacted as DFT relaxed it, by this step or another, so there may be a way with no barrier, or a deeper well before the saddle.", "The barrier counts from the path's start, in which a bond has already changed, and which lies 0.93 eV below the whole adsorbed gas.", "The single point of the arriving gas has a force of 0.24 eV/Å, where the run that made its structure had 0.01."]}, "run_times": ["relaxations with the learned potential PET-MAD and D3(BJ) (160 atoms): 22 s on 8 vCPUs (AMD EPYC).", "search for the step's paths with the learned potential PET-MAD and D3(BJ) (163 atoms): 5,040 s on 16 vCPUs (Intel Xeon).", "r²SCAN+rVV10 relaxation in our DFT code, with the learned potential PET-MAD choosing the steps, 3 runs (160 to 163 atoms): 173 to 1,110 s each on 16 vCPUs (AMD EPYC, Intel Xeon).", "r²SCAN+rVV10 single point in our DFT code, with a search for lower electronic states, 6 runs (160 to 163 atoms): 293 to 764 s each on 16 vCPUs (AMD EPYC, Intel Xeon).", "r²SCAN+rVV10 relaxation of a molecule in our DFT code, with the learned potential PET-MAD choosing the steps (3 atoms): 16 s on 8 vCPUs (AMD EPYC).", "r²SCAN+rVV10 single point of a molecule in our DFT code, with a search for lower electronic states (3 atoms): 55 s on 8 vCPUs (AMD EPYC).", "r²SCAN+rVV10 search for saddles and their ends in our DFT code, with the learned potential PET-MAD choosing the steps (163 atoms): 11,153 s on 16 vCPUs (AMD EPYC).", "rev-vdW-DF2 single point of a molecule in our DFT code, with a search for lower electronic states (3 atoms): 14 s on 8 vCPUs (AMD EPYC).", "RPBE single point of a molecule in our DFT code, with a search for lower electronic states (3 atoms): 8 s on 8 vCPUs (AMD EPYC).", "HSE06-D3(BJ) single point of a molecule in our DFT code, with a search for lower electronic states (3 atoms): 20 s on 8 vCPUs (AMD EPYC).", "rev-vdW-DF2 single point in our DFT code, with a search for lower electronic states, 2 runs (160 to 163 atoms): 282 to 424 s each on 16 vCPUs (AMD EPYC, Intel Xeon).", "RPBE single point in our DFT code, with a search for lower electronic states, 2 runs (160 to 163 atoms): 252 to 298 s each on 16 vCPUs (AMD EPYC).", "HSE06-D3(BJ) single point in our DFT code, with a search for lower electronic states (160 atoms): 41 s on one H200.", "rev-vdW-DF2 single points on 3 structures in our DFT code, with a search for lower electronic states (163 atoms): 2,351 s on 16 vCPUs (Intel Xeon).", "RPBE single points on 3 structures in our DFT code, with a search for lower electronic states (163 atoms): 1,070 s on 16 vCPUs (AMD EPYC 9755).", "HSE06-D3(BJ) single points on 3 structures in our DFT code, with a search for lower electronic states (163 atoms): 156 s on one H100.", "r²SCAN+rVV10 force constants by finite differences in our DFT code, 5 runs (160 to 163 atoms): 1,117 to 4,773 s each on 16 vCPUs (AMD EPYC, Intel Xeon).", "r²SCAN+rVV10 force constants by finite differences in our DFT code (3 atoms): 43 s on 8 vCPUs (AMD EPYC).", "HSE06-D3(BJ) single point in our DFT code, with a search for lower electronic states (163 atoms): 44 s on one H100.", "ωB97M-V single point in our DFT code, with a search for lower electronic states (163 atoms): 141 s on one H100.", "single points of a molecule or a capped cluster in HSE06-D3(BJ), ωB97M-V, r²SCAN+rVV10, in a triple-zeta basis, in our DFT code, 5 runs (25 to 28 atoms): 39 to 50 s each on 16 vCPUs (AMD EPYC, Intel Xeon).", "single points of a molecule or a capped cluster in HSE06-D3(BJ), ωB97M-V, r²SCAN+rVV10, in a triple-zeta basis, in our DFT code (3 atoms): 4 s on 8 vCPUs (AMD EPYC)."]}